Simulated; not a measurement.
{"formula": "Y3Mg3Ir2Cu", "space_group": "P-62m", "property": "Bader charges", "method": {"name": "r²SCAN, with Bader's analysis of the density", "program": "our DFT code", "known_error": "In our tests on over 100 crystals, our DFT code's and VASP's mean charges of an element differed by 0.01 e in the median, and by about 0.3 e at most, in perchlorates, where our DFT code's match a calculation with all the electrons."}, "notes": ["A Bader charge is not an oxidation state: in a salt it's usually smaller, and in an alloy it also counts how the atoms share the space.", "Our own script averages the atoms' charges, and gives any maximum of the density on a bond between two like atoms of a non-metal or metalloid to those atoms.", "Electrons between the atoms, as in an electride, count as an atom's unless the density has a maximum there.", "The values leave out spin–orbit coupling."], "structure": {"cell": {"a": 7.339, "c": 3.975}, "sites": [["Y", "3f", 0.4177, 0, 0], ["Mg", "3g", 0.7543, 0, 0.5], ["Ir", "2d", "1/3", "2/3", 0.5], ["Cu", "1a", 0, 0, 0]], "relaxed_in": "r²SCAN", "starting_structure": "a calculated one from the Open Quantum Materials Database"}, "values": {"mean_charges_e": {"Y": 1.6, "Mg": 1.38, "Ir": -3.01, "Cu": -2.93}, "mean_basin_volumes_Å3": {"Y": 16.3, "Mg": 7.5, "Ir": 38.2, "Cu": 37.6}}, "ground_state": {"method": "r²SCAN", "program": "our DFT code", "energy_above_hull_meV_per_atom": 0, "magnetic_order": "none"}, "run_times": {"this_property": ["Our DFT code, r²SCAN single point with Bader charges (9 atoms, 637 k-points): 26 s on 4 vCPUs (AMD EPYC)."]}}